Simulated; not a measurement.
{"formula": "BaNb2O6", "space_group": "Pmma", "property": "surface energy and band edges", "of": {"face": "(0 1 0)", "termination": "half a plane of BaO2, with Nb2O4 at 1.96 Å beneath it as cut"}, "method": {"name": "r²SCAN on a slab, with HSE06 for the band edges that are marked so", "program": "dft", "known_error": "In our tests on ten faces, ionisation energies were on average 0.4 eV off in HSE06 and 0.8 in r²SCAN, and up to 1.1 and 1.7 too low (MgO), and seven faces' affinities 0.3 and 0.4 eV off on average, and up to 0.9 and 1.2; the surface energy is untested."}, "notes": ["The cut leaves half of one plane on each side, and a face that ends in a whole plane can have very different values.", "The cut breaks 9.3 Ba–O (2.80 to 2.87 Å) and 6.2 Nb–O (1.96 Å) bonds per nm², for the two new faces together.", "The slab is bare and stoichiometric. A learned potential (PET-OMat) chose its cut and starting positions, from which r²SCAN relaxed it, with its middle held. A reconstruction may have been missed.", "The remaining notes are on the crystal's structure and ground state.", "A real form can lie above another if it is made at high pressure or temperature. DFT can also misrank two forms, as r²SCAN puts rutile above anatase, and hcp Co above bcc.", "The gap in r²SCAN is typically 20 to 30% too narrow, by our tests."], "caution": "Some of these results are doubtful; see the notes after them.", "values": {"surface_energy_J_per_m2": null, "ionisation_energy_eV": 5.65, "electron_affinity_eV": 3.31, "ionisation_energy_hse06_eV": 6.39, "electron_affinity_hse06_eV": 3.12, "gap_at_face_eV": 2.34, "tensile_surface_stress_averaged_over_directions_N_per_m": 1.5, "outer_atoms_move_out_from_slab_middle_A": {"Ba": -0.09, "O": 0.12}}, "structure": {"cell": {"a": 10.503, "b": 3.924, "c": 6.163}, "sites": [["Ba", "2e", 0.25, 0, 0.1831], ["Nb", "4j", 0.0774, 0.5, 0.7147], ["O", "2b", 0, 0.5, 0], ["O", "2f", 0.25, 0.5, 0.8437], ["O", "4i", 0.0845, 0, 0.7205], ["O", "4j", 0.1077, 0.5, 0.3969]], "relaxed_in": "r²SCAN", "starting_structure": "a calculated one from the Materials Project", "slab": {"atoms": 90, "thickness_A": 19.6, "surface_cell": {"a": 6.16, "b": 10.5, "gamma": 90.0}}}, "ground_state": {"method": "r²SCAN", "program": "dft", "energy_above_hull_meV_per_atom": 36, "magnetic_order": "none"}, "notes_on_the_results": {"notes": ["Relaxed in a learned potential, the crystal would itself distort in this face's cell. That may have lowered the surface energy by up to 0.10 J/m², so it isn't given as a value. The slab's free planes may have distorted too, so its other values are less sure.", "The surface energy isn't converged with thickness: a thinner slab gives 0.99 J/m².", "The surface stress isn't converged with thickness: a thinner slab gives 0.8 N/m.", "Another cut of this face, which the learned potential puts about as low or lower, wasn't calculated to the end or failed a check.", "The remaining notes are on the crystal's structure and ground state.", "The crystal lies 36 meV per atom above another structure of this formula, a measured one (COD 1534920) in space group P2_1/c."]}, "run_times": {"this_property": ["The learned potential PET-OMat, first guess at the structure, which DFT may not use (18 atoms): 7 s on 4 vCPUs (Intel Xeon).", "The learned potential PET-OMat, screening and relaxations of candidate slabs, 4 runs (at most 128 atoms): from 3.0 min (1 face) to 16 min (12 faces) on 16 vCPUs (AMD EPYC), summing to 31 min.", "r²SCAN relaxation in a fixed cell, 8 runs (cell with vacuum): from 23 s (36 atoms, 10 k-points, 9 steps) to 95 s (72 atoms, 9 k-points, 13 steps) on 16 vCPUs (AMD EPYC), summing to 7.1 min.", "r²SCAN single point, 16 runs: from 17 s (36 atoms, 12 k-points, cell with vacuum) to 5.2 min (90 atoms, 56 k-points, cell with vacuum) on 16 vCPUs (AMD EPYC), summing to 19 min.", "r²SCAN single point, 9 runs: from 8 s (18 atoms, 56 k-points) to 30 s (36 atoms, 8 k-points, cell with vacuum) on 4 vCPUs (AMD EPYC), summing to 2.9 min.", "r²SCAN single point with band energies, 4 runs (cell with vacuum): from 34 s (54 atoms, 12 k-points, bands at 21 k-points) to 2.5 min (72 atoms, 12 k-points, bands at 20 k-points) on 16 vCPUs, summing to 5.3 min.", "r²SCAN single point with band energies, 2 runs (18 atoms, bands at 1 k-point): 5 s (30 k-points) and 8 s (48 k-points) on 4 vCPUs (AMD EPYC).", "HSE06 single point with band energies (18 atoms, 48 k-points, bands at 1 k-point): 17 s on 16 vCPUs (AMD EPYC).", "HSE06 single point, 4 runs (cell with vacuum): from 5.5 min (36 atoms, 4 k-points) to 74 min (72 atoms, 4 k-points) on 16 vCPUs (AMD EPYC), summing to 94 min.", "Together these used 42 vCPU-hours.", "These runs were for 7 cuts of its faces together."]}}